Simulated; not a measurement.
{"formula": "Sc14HfIn", "space_group": "P4/mmm", "property": "electric field gradients and quadrupole couplings", "method": {"name": "r²SCAN", "program": "dft", "known_error": "In our tests on 74 crystals, none a known magnet or with a U, 83 quadrupole couplings lay typically 10% from the measured ones, but small ones can be far off, and in four salts with nearly degenerate d orbitals Fe's Mössbauer splittings were mostly 1.6 to 3 times too large."}, "notes": ["The gradients are for atoms at rest. Vzz is the tensor's principal value of largest size. A coupling is the size of eQVzz/h, for the isotope's tabulated quadrupole moment Q (Stone, IAEA, INDC(NDS)-0833, 2021). A site's number counts its element's sites in the structure's order.", "Spin–orbit coupling is left out, which can move the gradients at and beside Hf and In. In our tests it moved some heavy elements' by next to nothing, and Bi's in Bi₂Se₃ by over half.", "The gradients are those of the magnetic state, whose order, uneven filling of the orbitals or slight distortion can give a site a gradient or an asymmetry that the structure's symmetry forbids. Where it makes a site's atoms differ, the largest is given. An NQR line leaves out the hyperfine field of that order, which would split it.", "The remaining notes are on the crystal's structure and ground state.", "r²SCAN can give a metal moments that are too large, or that the real one lacks, and can choose the wrong order."], "caution": "Some of these results are doubtful; see the notes after them.", "values": {"sites": {"Sc1": {"Vzz_1e21_V_per_m2": -0.02}, "Sc2": {"Vzz_1e21_V_per_m2": -0.2, "asymmetry": 0.0, "isotope": "45Sc", "quadrupole_coupling_size_MHz": 1.06, "highest_NQR_line_MHz": 0.227}, "Sc3": {"Vzz_1e21_V_per_m2": -2.78, "asymmetry": 0.37, "isotope": "45Sc", "quadrupole_coupling_size_MHz": 14.8, "highest_NQR_line_MHz": 3.12}, "Sc4": {"Vzz_1e21_V_per_m2": 0.86, "asymmetry": 0.34, "isotope": "45Sc", "quadrupole_coupling_size_MHz": 4.58, "highest_NQR_line_MHz": 0.97}, "Sc5": {"Vzz_1e21_V_per_m2": -0.84, "asymmetry": 0.38, "isotope": "45Sc", "quadrupole_coupling_size_MHz": 4.45, "highest_NQR_line_MHz": 0.94}, "Hf": {"Vzz_1e21_V_per_m2": 1.12, "asymmetry": 0.0, "isotope": "177Hf", "quadrupole_coupling_size_MHz": 91.2, "highest_NQR_line_MHz": 19.5}, "In": {"Vzz_1e21_V_per_m2": 0.11, "asymmetry": 0.0, "Vzz_axis": "along c", "isotope": "115In", "quadrupole_coupling_size_MHz": 1.98, "highest_NQR_line_MHz": 0.331}}}, "structure": {"cell": {"a": 6.499, "c": 9.269}, "sites": [["Sc", "1a", 0, 0, 0], ["Sc", "1c", 0.5, 0.5, 0], ["Sc", "2e", 0, 0.5, 0.5], ["Sc", "2f", 0, 0.5, 0], ["Sc", "8r", 0.2451, 0.2451, 0.2557], ["Hf", "1b", 0, 0, 0.5], ["In", "1d", 0.5, 0.5, 0.5]], "relaxed_in": "r²SCAN", "starting_structure": "a calculated one from the Alexandria database"}, "ground_state": {"method": "r²SCAN", "program": "dft", "energy_above_hull_meV_per_atom": 92, "magnetic_order": "antiferromagnetic"}, "notes_on_the_results": {"notes": ["By Löwdin's projections, In's p orbital along the axis of Vzz holds 1.06 electrons, and the two across it 1.03 each on average. These counts move charge from anions to cations, so they compare only between sites with like neighbours, and to about 0.03 electron. In our tests an imbalance of under 0.2 electron followed the gradient poorly.", "At Sc1, Sc2, Sc3, Sc4, Sc5 and Hf, a coarser mesh of k-points may change the gradient by up to a quarter, or by 0.04 × 10²¹ V/m² where it is small.", "At Sc1 the asymmetry comes out as 0.00, and 45Sc's coupling and highest NQR line as 0.113 and 0.024 MHz. Only Vzz is given as a value, and it shows only that the gradient is near zero, since in a metal so small a one may be mostly the k-mesh's noise."]}, "run_times": {"this_property": ["r²SCAN single point with electric field gradients, 2 runs (32 atoms, spin-polarised): 57 s (5×5×5 k-mesh) and 2.0 min (128 k-points) on 16 vCPUs.", "r²SCAN single point (32 atoms, 250 k-points, spin-polarised): 3.5 min on 16 vCPUs (AMD EPYC).", "Together these used 1.7 vCPU-hours."]}}